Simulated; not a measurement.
{"formula": "Th2Pd", "space_group": "I4/mcm", "property": "Bader charges", "method": {"name": "r²SCAN, with Bader's analysis of the density", "program": "our DFT code", "known_error": "In our tests on over 100 crystals, our DFT code's and VASP's mean charges of an element differed by 0.01 e in the median, and by about 0.3 e at most, in perchlorates, where our DFT code's match a calculation with all the electrons."}, "notes": ["A Bader charge is not an oxidation state: in a salt it's usually smaller, and in an alloy it also counts how the atoms share the space.", "Our own script averages the atoms' charges, and gives any maximum of the density on a bond between two like atoms of a non-metal or metalloid to those atoms.", "Electrons between the atoms, as in an electride, count as an atom's unless the density has a maximum there.", "The values leave out spin–orbit coupling."], "structure": {"cell": {"a": 7.326, "c": 5.953}, "sites": [["Th", "8h", 0.1625, 0.6625, 0], ["Pd", "4a", 0, 0, 0.25]], "relaxed_in": "r²SCAN", "starting_structure": "a measured one from the Crystallography Open Database"}, "values": {"mean_charges_e": {"Th": 0.69, "Pd": -1.37}, "mean_basin_volumes_Å3": {"Th": 28.4, "Pd": 23.0}}, "ground_state": {"method": "r²SCAN", "program": "our DFT code", "energy_above_hull_meV_per_atom": 1, "magnetic_order": "none"}, "run_times": {"this_property": ["Our DFT code, r²SCAN single point with Bader charges (6 atoms, 9×9×9 k-mesh): 16 s on 4 vCPUs (AMD EPYC)."]}}